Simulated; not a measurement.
{"film": "amorphous Ga–Zn oxide (Ga:Zn = 5:1)", "defect": "an oxygen vacancy", "method": "Plane-wave PAW DFT in VASP 6.6.1, with the potentials In_d, Ga_d_GW, Zn, O and H, at 450 eV, in a periodic amorphous cell of about 72 metal atoms, made self-consistent at the one k-point (¼, ¼, ¼). Each run begins with a rough one in PBEsol, which in a charged cell gives a BRMIX warning, as it starts from neutral atoms. Every run is a single point at a structure that r²SCAN relaxed in our DFT code, in a cell that a learned potential had quenched. A defect's structure is a minimum from a search about one site. It needn't be the lowest there, nor its charge the stable one. The cell has one defect for about 100 O, and a uniform background cancels any charge. Its O are matched to the perfect film's by the least movement, which also names any vacant site, and a distance from the defect is from the nearest of that site and its H. r²SCAN and LAK are meta-GGAs, and HSE06 is a screened hybrid. A quadrupole coupling, as NMR sees it, is C_Q = eQV_zz/h, where V_zz is the largest principal value in size of the electric field gradient at the nucleus, with the atoms at rest and no spin. η is that tensor's asymmetry, from 0 to 1, and near 1 the sign of C_Q means little. Q is 2.85783 for ²H, −25.58 for ¹⁷O, 772 for ¹¹⁵In, 107 for ⁷¹Ga and 122 for ⁶⁷Zn, in mb (Pyykkö, Mol. Phys. 116, 1328, 2018), the last good to 8%. The cores are frozen, so their polarisation is left out. The atoms described are any H, any hydroxyl's O, the nearest metal to any H on metal and, where electrons are trapped, the nearby metal or pair of metals whose spheres gain most s electrons in r²SCAN. Beside an H, those must also match the metals that hold the electrons in our DFT code. If that leaves no O or no metal, the most changed one is added, which is that within 4 Å whose 1s level the defect moves most, up or down. In, Ga and Zn count as bonded to O within 2.65, 2.35 and 2.5 Å, and to H within 2.45, 2.2 and 2.25, and H to O within 1.3.", "film's_making": "The film is modelled by 8 cubic, periodic and stoichiometric cells of 174 atoms, with no surface and no hydrogen of their own. A learned potential cooled each from a melt, at 10 K/ps from 1,900 to 700 K, at no pressure. r²SCAN relaxed the cells to zero pressure, though a cube keeps a shear stress of about 1 GPa, and aged them: it put a vacancy (neutral, and +2) or a proton at each O, or a hydride beside each metal atom, relaxed, undid that and relaxed again, and kept any form that was over 0.04 eV lower with no O–O or metal–metal bond. A wider search can still find lower ones. A sputtered or ALD film isn't made so, and its structure may differ.", "known_errors": "Against PySCF's r²SCAN with all electrons in 11 small molecules, the gradients at In, Ga and Zn were on average 10 to 12% too small with the usual potentials, and 2 to 4% with semicore ones, which free the next s and p shells. With either they were about 4% too small at O, and 3% too large at H. In four cells of amorphous InGaZnO₄, semicore potentials raised In's by 10%, Ga's by 9% and Zn's by 4%. No value here is corrected for that. In five defects' cells with the usual potentials, a cutoff of 600 eV or four k-points moved an element's in r²SCAN by under 1% on average. No larger cell was tried, and no second code has repeated a film.", "lab_check": "Against seven measured couplings of Zn, Ga and O in crystalline oxides and hydroxides, r²SCAN's median miss was 20%, which misses our bar of 15%, LAK's 20% and HSE06's 18%. r²SCAN's were 20 to 26% too small at three Ga, 43% at the one Zn, and up to 17% too large at three O. With semicore potentials, which we tried afterwards, its median miss was 18%. We found none at In or H, or in a film.", "series": "Quadrupole couplings: oxygen vacancies in amorphous Ga–Zn oxide (Ga:Zn = 5:1)", "cell": {"name": "cell 6, site 141", "atoms_with_no_defect": "Ga60 Zn12 O102", "side_Å": 12.78, "film's_density_g/cm³": 5.2}, "charge": "0", "metals_about_the_vacant_site_in_the_perfect_film": "Ga2Zn", "atoms_within_4_Å_of_the_defect_or_described_below,_by_their_numbers_in_this_cell,_xyz_in_Å": "the vacant site: 0.00 0.00 0.00; Ga 48: -0.58 -1.15 0.88; Ga 44: -1.32 0.88 -0.27; Zn 66: 2.17 0.62 -0.18; O 72: 2.11 -1.28 -0.55; O 149: 0.16 -0.82 2.54; O 77: -0.08 -2.78 0.01; O 105: 1.43 2.12 -1.15; O 170: -1.47 1.30 -2.09; Ga 57: 0.87 -2.29 -1.53; O 108: -1.65 2.42 0.69; O 107: -0.54 -1.60 -2.53; O 135: -3.06 0.33 0.28; Ga 18: -0.44 0.13 -3.13; O 125: -2.26 -1.90 1.34; O 151: 1.37 0.32 -3.11; O 91: 2.76 1.09 1.69; Ga 42: -3.40 -1.44 -0.21; Ga 14: 1.47 3.52 0.02; Ga 49: -0.38 0.35 3.86; Ga 53: -3.23 1.37 1.82; O 74: 0.95 3.41 1.78", "nuclei": [{"nucleus": "¹⁷O of atom 72", "is": "the most changed O within 4 Å", "neighbours_(and_how_many_O_each_metal_has)": "Ga at 1.87 Å (4 O), Ga at 1.88 Å (4 O), Zn at 1.93 Å (4 O)", "from_the_defect_Å": 2.53, "in_the_perfect_film": "Ga at 1.85 Å (4 O), Ga at 1.85 Å (4 O), Zn at 1.99 Å (5 O)", "moved_from_there_Å": 0.2, "in_the_perfect_film_in_r²SCAN": {"C_Q_MHz": 5.0, "η": 0.8}, "C_Q_MHz": {"r²SCAN": 5.67, "LAK": 5.37, "HSE06": 5.82}, "η": {"r²SCAN": 0.37, "LAK": 0.38, "HSE06": 0.38}}, {"nucleus": "⁷¹Ga of atom 48", "is": "a metal with a share of the trapped electrons", "neighbours": "O at 1.84, 1.89 and 1.92 Å; nearest metal Ga at 2.45 Å", "from_the_defect_Å": 1.56, "in_the_perfect_film": "O at 1.81, 1.84, 1.84 and 1.88 Å; nearest metal Zn at 3.00 Å", "moved_from_there_Å": 0.34, "s_electrons_gained_in_r²SCAN": 0.08, "in_the_perfect_film_in_r²SCAN": {"C_Q_MHz": 24.5, "η": 0.23}, "C_Q_MHz": {"r²SCAN": 20.7, "LAK": 21.5, "HSE06": 21.5}, "η": {"r²SCAN": 0.49, "LAK": 0.58, "HSE06": 0.52}}, {"nucleus": "⁷¹Ga of atom 44", "is": "a metal with a share of the trapped electrons", "neighbours": "O at 1.85, 1.88 and 1.90 Å; nearest metal Ga at 2.45 Å", "from_the_defect_Å": 1.61, "in_the_perfect_film": "O at 1.81, 1.81, 1.83 and 1.85 Å; nearest metal Ga at 2.87 Å", "moved_from_there_Å": 0.27, "s_electrons_gained_in_r²SCAN": 0.07, "in_the_perfect_film_in_r²SCAN": {"C_Q_MHz": 14.0, "η": 0.95}, "C_Q_MHz": {"r²SCAN": -19.7, "LAK": -21.1, "HSE06": -20.7}, "η": {"r²SCAN": 0.59, "LAK": 0.56, "HSE06": 0.6}}], "other_atoms_within_4_Å": {"columns": "the atom (and its neighbours), its distance from the defect in Å, C_Q in MHz in the perfect film in r²SCAN, the same here in r²SCAN, LAK and HSE06, and η here in r²SCAN", "rows": ["Zn 66 (4 O, was 5 O) 2.26 17.0 -14.1 -14.4 -14.7 0.68", "O 149 (Ga2Zn) 2.67 5.99 5.71 5.28 5.89 0.49", "O 77 (Ga3) 2.79 5.66 5.52 5.25 5.65 0.29", "O 105 (Ga2Zn) 2.80 -4.71 4.85 4.57 4.99 0.70", "O 170 (Ga3) 2.87 6.09 6.18 5.79 6.38 0.38", "Ga 57 (4 O) 2.89 16.2 17.0 17.0 17.6 0.46", "O 108 (Ga3) 3.01 5.34 5.45 5.14 5.59 0.42", "O 107 (Ga3) 3.04 6.13 5.95 5.59 6.15 0.50", "O 135 (Ga3) 3.09 5.84 5.44 5.16 5.58 0.73", "Ga 18 (4 O) 3.16 -12.3 -11.0 -11.1 -11.5 0.58", "O 125 (Ga3) 3.24 5.80 5.61 5.35 5.72 0.58", "O 151 (Ga3) 3.41 4.44 4.42 4.17 4.56 0.77", "O 91 (Ga2Zn) 3.41 5.81 5.98 5.56 6.16 0.17", "Ga 42 (5 O) 3.70 8.7 8.6 8.6 8.8 0.84", "Ga 14 (4 O) 3.81 26.4 25.1 25.0 25.7 0.61", "Ga 49 (4 O) 3.90 -9.5 -11.0 -11.1 -11.5 0.45", "Ga 53 (5 O) 3.95 -11.4 -11.2 -11.3 -11.7 0.56", "O 74 (Ga2Zn) 3.96 4.74 4.72 4.44 4.86 0.23"]}, "run_times": ["r²SCAN ground state, with core levels and field gradients, in VASP, 2 runs (173 to 174 atoms): 408 to 521 s each on 16 vCPUs (AMD EPYC).", "LAK ground state, with core levels and field gradients, in VASP (173 atoms): 631 s on 16 vCPUs (Intel Xeon).", "HSE06 ground state, with core levels and field gradients, in VASP (173 atoms): 3,164 s on 16 vCPUs (AMD EPYC)."]}